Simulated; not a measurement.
{"formula": "Na2ZnAlF7", "space_group": "Imma", "property": "electronic permittivity and Born charges", "method": {"name": "HSE06 perturbation theory, with the ions held, on the structure from r²SCAN", "program": "dft", "known_error": "In our tests of HSE06 on 19 crystals without moments, the electronic permittivity was typically 2% from the measured one, and at worst 35% too low."}, "notes": ["The indices and the reflectance, at normal incidence, hold well below the gap and above the vibrations, and the polarisability is by Clausius and Mossotti's relation. A single permittivity is a mean over directions, and the single index and the reflectance follow from the mean electronic permittivity. The principal indices are listed lowest first, and the birefringence is their spread.", "Tensors have x along a and y in the plane of a and b, and a Born tensor is that of the atom at its site's listed position, with a row for each direction of the field. An element's sites are numbered in the structure's order.", "The structure's stability wasn't tested in HSE06.", "The remaining notes are on the crystal's structure and ground state.", "The gap of a halide in r²SCAN is typically 25 to 35% too narrow, by our tests."], "structure": {"cell": {"a": 7.052, "b": 10.104, "c": 7.352}, "sites": [["Na", "4a", 0, 0, 0], ["Na", "4c", 0.25, 0.25, 0.25], ["Zn", "4d", 0.25, 0.25, 0.75], ["Al", "4b", 0, 0, 0.5], ["F", "4e", 0, 0.25, 0.8745], ["F", "8h", 0, 0.0829, 0.278], ["F", "16j", 0.1862, 0.112, 0.5638]], "relaxed_in": "r²SCAN", "starting_structure": "a measured one from the Crystallography Open Database"}, "values": {"electronic_permittivity": 1.91, "refractive_index": 1.38, "principal_refractive_indices": [1.38, 1.383, 1.385], "birefringence": 0.004, "reflectance_below_the_gap": 0.026, "electronic_polarisability_Å3_per_formula_unit": 7.29, "electronic_permittivity_tensor": [[1.92, 0, 0], [0, 1.91, 0], [0, 0, 1.91]], "born_charges_e": [{"site": "Na1", "mean": 1.09, "tensor": [[1.12, 0, 0], [0, 1.06, -0.07], [0, -0.08, 1.1]]}, {"site": "Na2", "mean": 1.12, "tensor": [[1.06, 0, -0.06], [0, 1.13, 0], [-0.08, 0, 1.17]]}, {"site": "Zn", "mean": 2.19, "tensor": [[2.25, 0, 0], [0, 2.18, 0], [0.05, 0, 2.12]]}, {"site": "Al", "mean": 2.85, "tensor": [[2.84, 0, 0], [0, 2.95, 0.07], [0, 0.22, 2.76]]}, {"site": "F1", "mean": -1.06, "tensor": [[-1.46, 0, 0], [0, -0.82, 0], [0, 0, -0.91]]}, {"site": "F2", "mean": -1.0, "tensor": [[-0.85, 0, 0], [0, -0.97, 0.13], [0, 0.14, -1.2]]}, {"site": "F3", "mean": -1.04, "tensor": [[-1.03, -0.25, -0.14], [-0.26, -1.14, -0.28], [-0.16, -0.3, -0.96]]}]}, "ground_state": {"method": "r²SCAN", "program": "dft", "energy_above_hull_meV_per_atom": 7, "magnetic_order": "none"}, "run_times": {"this_property": ["HSE06 single point (22 atoms, 2×2×2 k-mesh): 12 s on 16 vCPUs (Intel Xeon).", "HSE06 DFPT permittivity and Born charges with their ground state (22 atoms, 2×2×2 k-mesh, further k-points of its own for the field's response): 23 s on 16 vCPUs (AMD EPYC).", "Together these used 9.3 vCPU-minutes."]}}